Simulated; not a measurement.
{"formula": "RbPdAs", "space_group": "C2/m", "property": "band gap", "method": {"name": "HSE06, without phonons or spin–orbit coupling", "program": "dft", "known_error": "In our tests HSE06 closed several narrow gaps, of up to 0.3 eV, and an optical one of 0.75 eV. A zero can also be false where the real crystal has a lower symmetry."}, "caution": "The crystal's structure or ground state is in some doubt; see the notes after the results.", "values": {"band_gap_eV": 0.0}, "structure": {"cell": {"a": 11.036, "b": 4.437, "c": 6.452, "beta": 97.48}, "sites": [["Rb", "4i", 0.1237, 0, 0.3681], ["Pd", "4i", 0.1911, 0, 0.9132], ["As", "4i", 0.4059, 0, 0.1092]], "relaxed_in": "r²SCAN+rVV10", "starting_structure": "a calculated one from the Alexandria database"}, "ground_state": {"method": "r²SCAN+rVV10", "program": "dft", "energy_above_hull_meV_per_atom": 38, "band_gap_eV": 0.0, "magnetic_order": "none"}, "notes_on_the_results": {"notes": ["The remaining notes are on the crystal's structure and ground state.", "The crystal's relaxation moved far from the starting structure.", "The crystal's relaxation began in space group P-1 with 6 atoms in the primitive cell, and ended within 0.03 Å of the higher symmetry of space group C2/m."]}, "run_times": {"this_property": ["HSE06 single point with band energies (6 atoms, 112 k-points, bands at 7 k-points): 38 s on 16 vCPUs (Intel Xeon)."]}}